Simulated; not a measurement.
{"formula": "C8H20Br2CoO6", "space_group": "P-1", "property": "dielectric response", "method": {"name": "r²SCAN+rVV10 finite displacements for the vibrations and the Born charges, by forces and Berry phases, and HSE06 perturbation theory for the electronic permittivity, at 0 K, in its magnetic order", "program": "dft", "known_error": "In our tests of this method on magnetic insulators in which HSE06 gave a value, most of them with a U, the electronic permittivity was typically 5% from the measured one (12 crystals, whose mean errors reached 10%), and the static one typically 7% (15, many measured at room temperature, whose mean errors reached 21%), but no tested crystal was molecular or hydrogen-bonded or was made of layers or chains."}, "notes": ["Perturbation theory here doesn't take r²SCAN with spin, so the electronic permittivity is HSE06's, on the same structure.", "Harmonic stretches of bonds to H lie several per cent above the real ones.", "Any group that turns in the real crystal, and would add to the static permittivity, is held here in one orientation.", "The indices and the reflectance, at normal incidence, hold well below the gap and above the vibrations, and the polarisability is by Clausius and Mossotti's relation. A single permittivity is a mean over directions, and the single index and the reflectance follow from the mean electronic permittivity. The principal indices are listed lowest first, and the birefringence is their spread.", "Tensors have x along a and y in the plane of a and b, and a Born tensor is that of the atom at its site's listed position, with a row for each direction of the field. An element's sites are numbered in the structure's order.", "The listed frequencies are harmonic, at Γ and transverse, with each degenerate set given once. Stability away from Γ wasn't calculated.", "The remaining notes are on the crystal's structure and ground state.", "Without a U, the gap in r²SCAN+rVV10 of a compound with moments on an open d shell can be several times too narrow.", "r²SCAN+rVV10 can choose the wrong magnetic order, or give one to a crystal that really has none."], "caution": "The crystal's structure or ground state is in some doubt; see the notes after the results.", "values": {"static_permittivity": 3.46, "electronic_permittivity": 2.55, "ionic_permittivity": 0.91, "refractive_index": 1.6, "principal_refractive_indices": [1.577, 1.596, 1.618], "birefringence": 0.041, "reflectance_below_the_gap": 0.053, "electronic_polarisability_Å3_per_formula_unit": 28.0, "static_permittivity_tensor": [[3.51, 0.02, -0.05], [0.02, 3.44, -0.06], [-0.05, -0.06, 3.44]], "electronic_permittivity_tensor": [[2.55, 0.03, -0.05], [0.03, 2.52, 0.02], [-0.05, 0.02, 2.58]], "born_charges_e": [{"site": "Co", "mean": 2.09, "tensor": [[2.17, -0.09, -0.16], [0.17, 2.12, 0.08], [-0.15, 0.08, 1.97]]}, {"site": "H1", "mean": 0.09, "tensor": [[0.13, -0.04, 0.02], [-0.02, 0.1, 0.02], [0.01, -0.04, 0.04]]}, {"site": "H2", "mean": 0.01, "tensor": [[-0.08, 0, 0.14], [0.04, 0.09, -0.05], [0.01, 0.03, 0.03]]}, {"site": "H3", "mean": 0.05, "tensor": [[0.05, 0.05, 0.01], [0.04, 0.12, -0.05], [-0.01, 0.03, -0.01]]}, {"site": "H4", "mean": 0.66, "tensor": [[0.4, -0.01, -0.1], [0.06, 0.41, -0.3], [-0.23, -0.31, 1.17]]}, {"site": "H5", "mean": -0.02, "tensor": [[-0.02, 0.02, 0], [-0.03, -0.03, 0.14], [0.02, 0.08, -0.02]]}, {"site": "H6", "mean": -0.02, "tensor": [[0.01, -0.06, 0.06], [-0.02, 0.04, -0.05], [0.05, 0.04, -0.1]]}, {"site": "H7", "mean": 0.03, "tensor": [[0.04, 0.08, 0], [0.09, -0.08, 0.04], [0.04, 0, 0.13]]}, {"site": "H8", "mean": -0.02, "tensor": [[-0.11, 0.07, -0.08], [0.08, 0.03, -0.04], [0.07, -0.11, 0.03]]}, {"site": "H9", "mean": 0.6, "tensor": [[1.13, 0.38, 0.13], [0.26, 0.42, 0.06], [0.16, 0.07, 0.25]]}, {"site": "H10", "mean": 0.04, "tensor": [[0.17, -0.02, -0.04], [0, 0.01, 0.05], [-0.03, 0.11, -0.06]]}, {"site": "C1", "mean": 0.46, "tensor": [[0.31, -0.06, -0.03], [-0.14, 0.48, -0.44], [0.03, -0.41, 0.6]]}, {"site": "C2", "mean": 0.51, "tensor": [[0.51, -0.22, 0.1], [-0.35, 0.68, -0.23], [0.05, -0.24, 0.35]]}, {"site": "C3", "mean": 0.49, "tensor": [[0.29, -0.03, -0.12], [0.1, 0.5, 0.34], [-0.1, 0.32, 0.68]]}, {"site": "C4", "mean": 0.48, "tensor": [[0.35, 0.05, 0.15], [0, 0.41, 0.41], [0.05, 0.39, 0.67]]}, {"site": "O1", "mean": -1.08, "tensor": [[-0.81, 0.18, -0.07], [0.17, -1.13, -0.08], [-0.07, -0.06, -1.31]]}, {"site": "O2", "mean": -1.21, "tensor": [[-1.54, -0.04, -0.16], [-0.08, -0.88, 0.22], [-0.12, 0.18, -1.2]]}, {"site": "O3", "mean": -1.09, "tensor": [[-0.73, -0.27, -0.11], [-0.24, -1.38, 0.02], [-0.08, 0, -1.17]]}, {"site": "Br", "mean": -1.05, "tensor": [[-1.21, -0.05, 0.17], [-0.02, -0.87, -0.1], [0.22, -0.13, -1.08]]}], "infrared_active_frequencies_cm-1": [67, 70, 100, 112, 121, 129, 153, 176, 194, 229, 246, 284, 297, 301, 318, 405, 576, 612, 630, 729, 824, 864, 869, 894, 915, 1053, 1059, 1080, 1091, 1109, 1111, 1275, 1283, 1315, 1328, 1383, 1386, 1400, 1402, 1461, 1470, 1477, 1479, 1639, 2981, 2998, 3009, 3028, 3075, 3079, 3106, 3120, 3325, 3415], "permittivity_that_each_adds": [0.02, 0.02, 0.11, 0.07, 0.01, 0.09, 0.09, 0.05, 0.12, 0.05, 0.0, 0.0, 0.01, 0.03, 0.05, 0.01, 0.02, 0.0, 0.01, 0.03, 0.02, 0.02, 0.02, 0.01, 0.0, 0.0, 0.0, 0.01, 0.01, 0.0, 0.0, 0.0, 0.0, 0.0, 0.0, 0.0, 0.0, 0.0, 0.0, 0.0, 0.0, 0.0, 0.0, 0.01, 0.0, 0.0, 0.0, 0.0, 0.0, 0.0, 0.0, 0.0, 0.01, 0.01], "other_optical_frequencies_cm-1": [59, 66, 77, 98, 104, 115, 128, 132, 172, 196, 246, 347, 436, 437, 453, 484, 490, 498, 572, 723, 816, 833, 837, 854, 860, 1012, 1029, 1075, 1082, 1140, 1143, 1238, 1246, 1331, 1333, 1357, 1360, 1412, 1415, 1461, 1471, 1482, 1488, 1651, 2986, 2995, 3010, 3027, 3075, 3080, 3106, 3120, 3342, 3411], "highest_polar_longitudinal_frequency_cm-1": 3444}, "structure": {"cell": {"a": 5.716, "b": 6.86, "c": 10.062, "alpha": 99.77, "beta": 102.04, "gamma": 111.76}, "sites": [["Co", "1a", 0, 0, 0], ["H", "2i", 0.1609, 0.2516, 0.7913], ["H", "2i", 0.1609, 0.4851, 0.9023], ["H", "2i", 0.2343, 0.6306, 0.3586], ["H", "2i", 0.2665, 0.9549, 0.2347], ["H", "2i", 0.2637, 0.7418, 0.5379], ["H", "2i", 0.3023, 0.1053, 0.6065], ["H", "2i", 0.3024, 0.2507, 0.4748], ["H", "2i", 0.3539, 0.5693, 0.1493], ["H", "2i", 0.4533, 1.0007, 0.1381], ["H", "2i", 0.4921, 0.3969, 0.2153], ["C", "2i", 0.2729, 0.3886, 0.8852], ["C", "2i", 0.332, 0.7779, 0.447], ["C", "2i", 0.3713, 0.1373, 0.5151], ["C", "2i", 0.4645, 0.4722, 0.1297], ["O", "2i", 0.2495, 0.9374, 0.4042], ["O", "2i", 0.2673, 0.9366, 0.1356], ["O", "2i", 0.3109, 0.2977, 0.0028], ["Br", "2i", 0.0981, 0.817, 0.7875]], "relaxed_in": "r²SCAN+rVV10", "starting_structure": "a measured one from the Crystallography Open Database"}, "ground_state": {"method": "r²SCAN+rVV10", "program": "dft", "energy_above_hull_meV_per_atom": 161, "magnetic_order": "ferromagnetic", "kind_of_order_is_decided_in_this_method": false}, "notes_on_the_results": {"notes": ["Of the 0.91 that the ions add to the mean permittivity, 0.12 comes from the vibration at 194 cm⁻¹ (kinetic energy 63% Co, 18% Br and 11% O), 0.11 from that at 100 cm⁻¹ (52% Br, 18% O, 16% C and 12% Co) and 0.09 from that at 153 cm⁻¹ (41% Co, 21% Br, 17% O and 15% C). The polar vibrations' mean frequency, weighted by what each adds and taken over inverse squares, is 163 cm⁻¹. That leaves out those under 100 cm⁻¹, which together add only 0.03.", "The lowest optical vibration's kinetic energy is 66% Br, 15% C and 12% O, and the highest one's 94% H.", "The structure's symmetry forbids piezoelectricity.", "For comparison, the crystal was relaxed again and calculated wholly in PBEsol, with a U of 3.32 eV on Co, without dispersion forces. Its volume there is 5.2% larger. Its gap on the k-mesh is then 2.77 eV. That gives a mean electronic permittivity of 2.68 and a static one of 3.72, with the lowest vibration at 52 cm⁻¹. That relaxation, and any run in PBEsol with phonons or Berry phases, count in this record's times, but not in its values.", "The remaining notes are on the crystal's structure and ground state.", "The magnetic order is undecided, since the lowest states are too close to rank with confidence."]}, "run_times": {"this_property": ["r²SCAN+rVV10 finite-difference Γ-point phonons with their ground state (37 atoms, 60 k-points, spin-polarised): 56 min on 16 vCPUs (Intel Xeon).", "r²SCAN+rVV10 single point with Berry-phase polarisation, 112 runs (37 atoms, 75 k-points, spin-polarised): 18 to 95 s each on 16 vCPUs, summing to 85 min.", "HSE06 single point (37 atoms, 18 k-points, spin-polarised): 57 s on 16 vCPUs (Intel Xeon).", "HSE06 DFPT permittivity and Born charges with their ground state (37 atoms, 18 k-points, further k-points of its own for the field's response, spin-polarised): 6.9 min on 32 vCPUs (Intel Xeon).", "PBEsol+U single point, 2 runs (37 atoms, 30 k-points, spin-polarised): 9 to 11 s each on 16 vCPUs (AMD EPYC).", "PBEsol+U search for the lowest filling of the orbitals (37 atoms, 8 k-points, spin-polarised, light settings): 15 s on 4 vCPUs (AMD EPYC).", "PBEsol+U relaxation, 2 runs (37 atoms, spin-polarised): 19 s (120 k-points, 2 steps) and 25 s (30 k-points, 11 steps) on 16 vCPUs (AMD EPYC).", "PBEsol+U single point with band energies, 2 runs (37 atoms, 120 k-points, spin-polarised): 34 s (bands at 31 k-points) and 41 s (bands at 113 k-points) on 16 vCPUs (AMD EPYC).", "PBEsol+U DFPT Γ-point phonons, permittivity and Born charges with their ground state (37 atoms, 48 k-points, further k-points of its own for the field's response, spin-polarised): 12 min on 16 vCPUs (Intel Xeon).", "Together these used 45 vCPU-hours."]}}